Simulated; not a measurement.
{"formula": "La2Pt15Ag2", "space_group": "R-3m", "property": "optical response and colour of a metal", "method": {"name": "r²SCAN", "program": "dft", "known_error": "In our tests on 21 metals, its reflectance near 633 nm missed the measured one by 4 percentage points in the median, but by 19 to 28 in copper, TiN and AuAl₂, and in an earlier test by 38 in VN."}, "notes": ["The spectrum is that of independent particles, without local fields or spin–orbit coupling. The free electrons' damping isn't calculated, but taken as 0.1 eV. The transitions between bands are smeared by 0.1 eV, and their lifetimes, which would smooth peaks and dips, are left out.", "A reflectance is a flat surface's at normal incidence, and the colour is that of its mirror reflection in daylight. They and ε are means over polarisations. The film is free-standing and has that mean ε, and the sunlight is AM1.5G. The sphere is far smaller than the wavelength, and a value for a range is a mean over photon energy.", "r²SCAN misplaces the f levels of La, so the transitions from or to them are unreliable.", "The lowest plasmon is taken as the first energy at which ε₁ rises through zero with an ε₂ under 2, or under 5 if that zero is sharp."], "values": {"unscreened_plasma_energy_of_free_electrons_eV": 3.7, "least_unscreened_plasma_energy_over_polarisations_eV": 3.43, "polarisation_of_plasmon_and_onset": "along c", "lowest_plasmon_eV": null, "interband_onset_eV": null, "reflectance_percent": {"450 nm": 57, "550 nm": 58, "633 nm": 62, "650 nm": 62}, "permittivity_at_633_nm": {"ε1": -6.7, "ε2": 20}, "interband_ε2": {"0.5 eV": 123, "0.75 eV": 64, "1 eV": 43, "1.25 eV": 37, "1.5 eV": 30, "2 eV": 20, "3 eV": 16, "5 eV": 6.4}, "plasmonic_quality_−ε1/ε2_at_633_nm": 0.34, "colour_CIELAB": {"L*": 81, "a*": 1, "b*": 1, "C*": 2}, "sunlight_absorbed_by_an_opaque_piece_percent": 34, "daylight_through_a_10_nm_film_percent": 22, "width_of_hyperbolic_range_eV": 0.0, "absorption_of_a_small_sphere_in_water_um2_per_um3": {"400 to 700 nm": 14, "700 to 1350 nm": 4.3}, "mean_interband_ε2_from_800_to_2500_nm": 53}, "structure": {"cell": {"a": 9.337, "c": 13.329}, "sites": [["La", "6c", 0, 0, 0.3436], ["Pt", "9d", 0.5, 0, 0.5], ["Pt", "18f", 0.3138, 0, 0], ["Pt", "18h", 0.165, 0.835, 0.4921], ["Ag", "6c", 0, 0, 0.0995]], "relaxed_in": "r²SCAN", "starting_structure": "a calculated one from the Alexandria database"}, "ground_state": {"method": "r²SCAN", "program": "dft", "energy_above_hull_meV_per_atom": 24, "magnetic_order": "none"}, "notes_on_the_results": {"notes": ["The free electrons' plasma energy is 3.70 eV (3.4 across c and 4.2 along c). The plasmon is given for light polarised along c, where the crystal conducts best. That polarisation's ε₁ first rises through zero at 6.74 eV, but with an ε₂ of 3.5 that is too damped to count as a plasmon. With such a loss a zero counts only if its width is under a fifth of its energy, and this one's width is 3.58 eV. That polarisation has no plasmon up to 24 eV.", "For light polarised along c, the ε₂ of the transitions between bands is already over 1 at 0.3 eV, the lowest energy that is looked at, so no onset is given.", "At 633 nm, by axis, ε is −0.76 + 21i across c and −19 + 18i along c. Depending on the polarisation, it reflects 55% across c and 75% along c, a contrast of 20 points.", "The absorption of a small sphere of it in water has no strong, clear peak between 0.5 and 5 eV, but rises to 83 μm² per μm³ by 5 eV. The sphere's plasmon needs ε₁ near −3.5 and a small ε₂.", "From 6.75 eV to 7.23 eV, ε₁ is negative for one polarisation and positive for another, and that is the widest of several such stretches. But to count as hyperbolic it has to be larger in size than ε₂ in both, and no such range is 0.05 eV wide. Within that stretch it comes nearest at 6.88 eV, where ε is −0.29 + 3.8i across c and 0.29 + 3.6i along c."]}, "run_times": {"this_property": ["r²SCAN single point with independent-particle optics (19 atoms, 200 k-points, 364 bands, k·p interpolation between the k-points): 7.3 min on 4 vCPUs (Intel Xeon)."]}}